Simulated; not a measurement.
{"formula": "Ca2MgAsP", "space_group": "Cmc2_1", "property": "lattice thermal conductivity", "of": {"temperature_K": 300}, "method": {"name": "the phonons' Boltzmann equation with three-phonon, four-phonon and isotope scattering, and wave-like tunnelling between branches, on forces from r²SCAN", "program": "The DFT code, phono3py 4.13 and FourPhonon 1.3, with our own scripts for the force constants", "known_error": "In our test of r²SCAN near 300 K on 44 crystals that are bonded in three dimensions, it lay typically 13% above single crystals' measured values and 50% above polycrystals', and one in ten was off by a factor of 2."}, "notes": ["Ca and Mg are ordered here on sites with like surroundings, over which a real sample may mix them at random. The conductivity is the ordered model's. Scattering by disorder is left out, so the disordered alloy's may be several times lower, above all where it mixes unlike masses.", "The conductivity is a mean over directions, for the perfect lattice as it is at 0 K, whether or not that survives to this temperature.", "The force constants were fitted to the forces in 142 randomly displaced supercells, with Born charges found by perturbation theory with r²SCAN.", "The strongest bonds set the cubic forces' share, which says little of a loosely held atom.", "The carriers' medians are weighted by the heat that each mode carries, and that of the free path needn't be the product of the other two. These medians follow whichever modes still carry the heat, so more scattering can raise them.", "Branches are counted from the lowest at each wavevector.", "The phonons' mesh has 810 wavevectors, and a listed mode's share of the heat is that of all its equivalent wavevectors together. The modes nearest Γ also stand for the longer waves that the mesh misses, so their shares, and those of the lowest frequencies, depend on the mesh.", "Tunnelling between branches is in the conductivity, and is left out of the shares of the heat and of the medians.", "An element's sites are numbered in the order in which the structure lists them.", "Wavevectors q are in the reciprocal axes of the conventional cell. After ≡ comes the shortest equivalent one.", "The remaining notes are on the crystal's structure and ground state.", "The gap in r²SCAN is typically 20 to 30% too narrow, by our tests."], "structure": {"cell": {"a": 4.219, "b": 15.943, "c": 7.286}, "sites": [["Ca", "4a", 0, 0.0388, 0], ["Ca", "4a", 0, 0.2051, 0.35], ["Mg", "4a", 0, 0.4016, 0.1576], ["As", "4a", 0, 0.4375, 0.7951], ["P", "4a", 0, 0.1755, 0.7465]], "relaxed_in": "r²SCAN", "starting_structure": "a calculated one from the Open Quantum Materials Database"}, "values": {"conductivity_W_per_m_K": 3.6, "conductivity_by_axis_W_per_m_K": {"a": 4.7, "b": 2.7, "c": 3.3}, "isotopically_pure_conductivity_W_per_m_K": 3.6, "conductivity_in_100_nm_grains_W_per_m_K": 2.5, "conductivity_by_axis_within_one_100_nm_grain_W_per_m_K": {"a": 3.5, "b": 1.7, "c": 2.3}, "frequency_below_which_heat_is_carried_in_100_nm_grains_cm-1": {"50%": 74, "90%": 180}, "percent_of_heat_by_the_lowest_three_branches_in_100_nm_grains": 66, "lattice_thermal_diffusivity_mm2_per_s": 2.3, "isochoric_heat_capacity_MJ_per_m3_K": 1.56, "heat_carriers": {"median_free_path_nm": 28, "median_speed_km_per_s": 2.8, "median_lifetime_ps": 9.2, "percent_of_heat_capacity_that_carries_half_the_heat": 1.1}, "frequency_below_which_heat_is_carried_cm-1": {"50%": 58, "90%": 147}, "percent_of_heat_by_frequency_cm-1": {"0 to 25": 11, "25 to 50": 32, "50 to 75": 21, "75 to 100": 12, "100 to 125": 9, "125 to 150": 5, "150 to 175": 2, "175 to 200": 2, "200 to 225": 2, "over 225": 4}, "percent_of_heat_by_branch": {"1": 26, "2": 23, "3": 27, "4": 3, "5": 4, "6": 3, "7 to 30": 14}, "modes_that_carry_the_most_heat": [{"branch": 3, "at": "q = (1/15, 0, 0)", "equivalent_wavevectors": 2, "frequency_cm-1": 33, "speed_km_per_s": 6.1, "lifetime_ps": 45, "percent_of_heat": 3.3}, {"branch": 3, "at": "q = (0, 1/3, 1/9)", "equivalent_wavevectors": 4, "frequency_cm-1": 47, "speed_km_per_s": 5.1, "lifetime_ps": 24, "percent_of_heat": 2.7}, {"branch": 3, "at": "q = (0, 0, 1/9)", "equivalent_wavevectors": 2, "frequency_cm-1": 25, "speed_km_per_s": 4.8, "lifetime_ps": 56, "percent_of_heat": 2.4}, {"branch": 2, "at": "q = (1/15, 1/3, 1/9)", "equivalent_wavevectors": 8, "frequency_cm-1": 35, "speed_km_per_s": 3.4, "lifetime_ps": 29, "percent_of_heat": 2.4}, {"branch": 1, "at": "q = (1/15, 0, 1/9)", "equivalent_wavevectors": 4, "frequency_cm-1": 23, "speed_km_per_s": 3.0, "lifetime_ps": 70, "percent_of_heat": 2.3}, {"branch": 3, "at": "q = (0, 1/3, 0)", "equivalent_wavevectors": 2, "frequency_cm-1": 38, "speed_km_per_s": 5.3, "lifetime_ps": 26, "percent_of_heat": 2.1}, {"branch": 1, "at": "q = (0, 0, 1/9)", "equivalent_wavevectors": 2, "frequency_cm-1": 16, "speed_km_per_s": 3.2, "lifetime_ps": 110, "percent_of_heat": 2.0}, {"branch": 3, "at": "q = (1/15, 0, 1/9)", "equivalent_wavevectors": 4, "frequency_cm-1": 44, "speed_km_per_s": 5.9, "lifetime_ps": 16, "percent_of_heat": 2.0}], "heat_capacity_weighted_anharmonic_linewidth_percent_of_frequency": 1.2, "cubic_forces_at_classical_thermal_displacements_percent_of_harmonic": 17, "four_phonon_percent_of_heat_carrying_phonons_scattering": 5, "tunnelling_percent_of_conductivity": 4}, "ground_state": {"method": "r²SCAN", "program": "dft", "energy_above_hull_meV_per_atom": 0, "magnetic_order": "none"}, "notes_on_the_results": {"notes": ["The conductivity would be 5% higher without four-phonon scattering, and 1% lower in the relaxation-time approximation.", "Our own correction for the longest sound waves, which phono3py's mesh samples poorly, gives 12% of the conductivity.", "The grains' walls are taken to scatter every phonon. The conductivity in grains includes 0.15 W/(m K) of tunnelling, which was calculated again with the walls' scattering added to the modes' widths. The values by axis within one grain include tunnelling.", "Tunnelling isn't calculated again for the mean values without four-phonon scattering and with one isotope of each element, but is held at 0.15 W/(m K).", "By the fitted force constants, the lowest optical mode at Γ is 100 cm⁻¹, moving the atoms mostly along b, with 57% of its kinetic energy on As, 27% on Ca (21% on Ca2) and 12% on P; and the lowest mode of the waves that double the cell, at the zone-boundary point q = (1, 0, 0) ≡ (0, 1, 0), is 55 cm⁻¹, moving the atoms mostly along c, with 50% of its kinetic energy on As, 31% on Ca (24% on Ca1) and 12% on Mg. A mode can be low because its atoms are heavy, so these shares needn't show which atom is held most loosely.", "A separate calculation of its harmonic spectrum, by frozen waves, found no imaginary mode at its own wavevectors."]}, "run_times": {"this_property": ["Drawing of randomly displaced supercells: 1 s on 4 vCPUs (AMD EPYC).", "r²SCAN single point, 88 runs: from 6 s (40 atoms, 2×2×2 k-mesh) to 28 s (50 atoms, 18 k-points) on 16 vCPUs (AMD EPYC), summing to 19 min.", "r²SCAN single point, 58 runs: from 12 s (30 atoms, 2×2×2 k-mesh) to 33 s (40 atoms, 6 k-points) on 4 vCPUs (AMD EPYC), summing to 21 min.", "r²SCAN DFPT permittivity and Born charges with their ground state (10 atoms, 60 k-points, further k-points of its own for the field's response): 21 s on 16 vCPUs (AMD EPYC).", "phono3py and FourPhonon, phonon Boltzmann transport with three-phonon scattering and randomly sampled four-phonon processes, after a fit of force constants to given forces (10 atoms, 810 three-phonon q-points): 3.5 min on 16 vCPUs (Intel Xeon).", "Together these used 7.6 vCPU-hours."]}}